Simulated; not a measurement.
{"formula": "Pr2O2IBr", "space_group": "P4mm", "property": "relaxed structure and formation energy", "method": {"name": "r²SCAN+rVV10", "program": "our DFT code", "known_error": "On layered crystals in our tests, it missed measured formation enthalpies by 0.08 eV per atom and volumes by 1.9% on average. Its competing phases and elements may have used any of our builds. Put on one zero, their energies agreed within 0.13 meV per atom in nine of ten, but about one magnetic run in fifty ended in another state."}, "notes": ["A learned potential took the relaxation's first steps, and DFT finished it. No distortion of lower symmetry was looked for, except any that an order of spins or orbitals brings, so the crystal may be unstable against one.", "The values with spin–orbit coupling rest on a further run, with no atom moved. All the others leave it out. In our tests on six compounds, our DFT code and VASP differed by 0.01 eV per atom on average in the coupling's effect on the formation energy.", "The hull is built from a list of measured and predicted phases of these elements, in the same method. Most of those were relaxed by a learned potential and then loosely by DFT, which in a few left the potential's cell as it was.", "A label such as Pr1 counts that element's sites, in the structure's order.", "Our list of phases has no other structure of this formula, so none was compared.", "Pr is calculated as trivalent, with its 4f electrons held in the core, so their moment and levels are left out. Its PAW file is pslibrary's, regenerated with an added f projector that was set by agreement with VASP.", "Holding 4f in the core leaves false steps in formation energy from one lanthanide to the next. In our tests against measurement, and relative to La₂O₃, the sesquioxides in plain r²SCAN are bound too weakly by 0.4 eV for each Pr, 0.25 for Nd and 0.1 for Sm, and too strongly by up to 0.1 for Tb to Er and 0.2 for Tm. Gd's and Lu's, with 4f in the valence, are 0.15 and 0.2 too weak on that scale. The steps are smaller in alloys. The energy above the hull mostly cancels these steps. A frozen 4f shell overstates the lanthanides' contraction. In our r²SCAN tests against measured cells, insulators' volumes were typically 2% too large with Pr or Nd and 1 to 2% too small with Dy to Tm, against 0.5% too large with Y, La or Lu. Pr's filled 4f level can really lie above the anions' bands, and narrow the gap greatly. Pr₂O₃'s measured optical gap is 3.9 eV (quoted by Boust et al., arXiv:2110.00400), while in our test HSE06 gave 5.3 with Pr's 4f shell frozen.", "The gap in r²SCAN+rVV10 is usually too narrow, unless a real 4f level lies inside it.", "With spin–orbit coupling a gap in r²SCAN+rVV10 is usually too narrow, so it needn't be nearer the real one than the gap without.", "Its values with spin–orbit coupling are our DFT code's without it, plus the changes that VASP finds in r²SCAN, since our DFT code can't add it with our PAW files that hold 4f electrons in the core."], "values": {"formation_energy_eV_per_atom": -3.064, "energy_above_hull_meV_per_atom": 9, "band_gap_eV": 4.27, "gap_is_direct": true, "least_direct_gap_eV": 4.27, "density_g_per_cm3": 6.11, "volume_Å3_per_atom": 23.59, "magnetic_order_without_4f_moments": "none", "formation_energy_with_spin_orbit_eV_per_atom": -3.053, "band_gap_with_spin_orbit_eV": 3.92, "least_direct_gap_with_spin_orbit_eV": 3.96, "dimensions_of_bonding": 2, "is_polar": true, "nearest_neighbours_Å": {"Pr–O": 2.36, "Pr–Br": 3.27, "Pr–I": 3.45}, "neighbours": {"Pr1": "4 O at 2.37 Å, 4 Br at 3.27 Å, 8 Pr (4 at 3.75 and 4 at 4.08 Å) and 2 I at 4.22 and 4.28 Å", "Pr2": "4 O at 2.36 Å and 4 I at 3.45 Å [PrO₄I₄ square antiprism]", "O": "4 Pr (2 at 2.36 and 2 at 2.37 Å)", "I": "6 Pr (4 at 3.45, 1 at 4.22 and 1 at 4.28 Å)", "Br": "4 Pr at 3.27 Å"}, "lowest_mixture_of_other_formulas": [{"formula": "PrOBr", "space_group": "P4/nmm", "share_of_atoms": 0.5, "formation_energy_eV_per_atom": -3.186, "structure_is_from": "the Materials Project"}, {"formula": "PrOI", "space_group": "P4/nmm", "share_of_atoms": 0.5, "formation_energy_eV_per_atom": -2.961, "structure_is_from": "the Materials Project"}], "energy_above_that_mixture_meV_per_atom": 9}, "structure": {"cell": {"a": 4.082, "c": 8.494}, "sites": [["Pr", "1a", 0, 0, 0], ["Pr", "1b", 0.5, 0.5, 0.281], ["O", "2c", 0.5, 0, 0.1423], ["I", "1a", 0, 0, 0.5035], ["Br", "1b", 0.5, 0.5, 0.8194]], "relaxed_in": "r²SCAN+rVV10", "before_relaxation": {"source": "a calculated one from the Open Quantum Materials Database", "space_group": "P4mm", "cell": {"a": 4.071, "c": 9.02}, "sites": [["Pr", "1a", 0, 0, 0], ["Pr", "1b", 0.5, 0.5, 0.2663], ["O", "2c", 0.5, 0, 0.1335], ["I", "1a", 0, 0, 0.4783], ["Br", "1b", 0.5, 0.5, 0.8209]]}}, "notes_on_the_results": {"notes": ["Through its 4 O, 2 I and 4 Br, Pr1 shares faces with 8 Pr, and corners with 10 Pr. Through its 4 O and 4 I, Pr2 shares faces with 8 Pr, and corners with 8 Pr.", "The strongest bonds, judged by their lengths, form layers, and the shortest contact between those is I–Br at 3.94 Å.", "The formation energy is relative to double hcp Pr, O₂ molecules, solid I₂ and solid Br₂.", "No moments survive from a start with parallel spins.", "The band gap is direct, at Γ.", "In VASP's r²SCAN, the gap with spin–orbit coupling is 3.97 eV, against 4.32 eV without it. Its band edges weren't searched for again with spin–orbit coupling, so its gap with that may be too wide."]}, "run_times": {"relaxation_and_ground_state": ["The learned potential PET-OMat, first guess at the structure, which DFT may not use (6 atoms): 8 s on 4 vCPUs (AMD EPYC).", "Our DFT code, r²SCAN+rVV10 single point (6 atoms, 64 k-points, spin-polarised): 11 s on 4 vCPUs (Intel Xeon).", "Our DFT code, r²SCAN+rVV10 relaxation, 3 runs (6 atoms): from 8 s (64 k-points, 2 steps) to 19 s (64 k-points, 7 steps) on 4 vCPUs (Intel Xeon), summing to 40 s.", "Our DFT code, r²SCAN+rVV10 single point with band energies, 2 runs (6 atoms, 64 k-points): 7 s (bands at 10 k-points) and 13 s (bands at 63 k-points) on 4 vCPUs (Intel Xeon)."]}}